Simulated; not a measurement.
{"formula": "KPuH2Br8", "space_group": "P-1", "property": "electric field gradients and quadrupole couplings", "method": {"name": "r²SCAN+rVV10", "program": "dft", "known_error": "In our tests on 74 crystals, none a known magnet or with a U, 83 quadrupole couplings lay typically 10% from the measured ones, but small ones can be far off, and in four salts with nearly degenerate d orbitals Fe's Mössbauer splittings were mostly 1.6 to 3 times too large."}, "notes": ["The gradients are for atoms at rest. Vzz is the tensor's principal value of largest size. A coupling is the size of eQVzz/h, for the isotope's tabulated quadrupole moment Q (Stone, IAEA, INDC(NDS)-0833, 2021). A site's number counts its element's sites in the structure's order.", "Spin–orbit coupling is left out, which can move the gradients at and beside Pu. In our tests it moved some heavy elements' by next to nothing, and Bi's in Bi₂Se₃ by over half.", "The gradients are those of the magnetic state, whose order, uneven filling of the orbitals or slight distortion can give a site a gradient or an asymmetry that the structure's symmetry forbids. Where it makes a site's atoms differ, the largest is given. An NQR line leaves out the hyperfine field of that order, which would split it.", "Our tests had no ²H.", "The remaining notes are on the crystal's structure and ground state.", "A partly filled 5f shell has several states in r²SCAN, and a calculation can end in one that is up to 0.1 eV per atom above the lowest, with another gap and another ranking of the magnetic orders.", "r²SCAN puts the filled 5f levels of plutonium too high and the empty ones too low, so the real gap may be much wider than r²SCAN's, as it was by 1.5 to 2 eV in our tests of three dioxides.", "r²SCAN+rVV10 can choose the wrong magnetic order, or give one to a crystal that really has none."], "caution": "Some of these results are doubtful; see the notes after them.", "structure": {"cell": {"a": 6.686, "b": 6.967, "c": 9.131, "alpha": 114.07, "beta": 94.02, "gamma": 101.88}, "sites": [["K", "1a", 0, 0, 0], ["Pu", "1b", 0, 0, 0.5], ["H", "2i", 0.4614, 0.5324, 0.7982], ["Br", "2i", 0.0592, 0.7086, 0.2143], ["Br", "2i", 0.1525, 0.79, 0.6513], ["Br", "2i", 0.3807, 0.2506, 0.5405], ["Br", "2i", 0.5107, 0.7311, 0.9485]], "relaxed_in": "r²SCAN+rVV10", "starting_structure": "a calculated one from the Alexandria database"}, "values": {"sites": {"K": {"Vzz_1e21_V_per_m2": -1.19, "asymmetry": 0.51, "isotope": "39K", "quadrupole_coupling_size_MHz": 1.73, "highest_NQR_line_MHz": 0.903}, "Pu": {"Vzz_1e21_V_per_m2": null}, "H": {"Vzz_1e21_V_per_m2": 1.63, "asymmetry": 0.01, "isotope": "2H", "quadrupole_coupling_size_MHz": 0.113, "highest_NQR_line_MHz": 0.085}, "Br1": {"Vzz_1e21_V_per_m2": 18.8, "asymmetry": 0.2, "Vzz_axis": "towards a neighbouring Pu", "isotope": "79Br", "quadrupole_coupling_size_MHz": 140, "highest_NQR_line_MHz": 70.7}, "Br2": {"Vzz_1e21_V_per_m2": 19.0, "asymmetry": 0.17, "Vzz_axis": "towards a neighbouring Pu", "isotope": "79Br", "quadrupole_coupling_size_MHz": 142, "highest_NQR_line_MHz": 71.3}, "Br3": {"Vzz_1e21_V_per_m2": 17.9, "asymmetry": 0.44, "Vzz_axis": "at 67° to the line to its nearest atom, an H", "isotope": "79Br", "quadrupole_coupling_size_MHz": 134, "highest_NQR_line_MHz": 69.1}, "Br4": {"Vzz_1e21_V_per_m2": 60.0, "asymmetry": 0.11, "Vzz_axis": "towards a neighbouring H", "isotope": "79Br", "quadrupole_coupling_size_MHz": 448, "highest_NQR_line_MHz": 224}}}, "ground_state": {"method": "r²SCAN+rVV10", "program": "dft", "energy_above_hull_meV_per_atom": 62, "magnetic_order": "antiferromagnetic"}, "notes_on_the_results": {"notes": ["In 10²¹ V/m², Vzz comes out as −2.54 (asymmetry 0.99) at Pu. That isn't given as a value, since the f shell may be partly filled, and this calculation can't be relied on for which of its orbitals are filled.", "By Löwdin's projections, Br1's p orbital along the axis of Vzz holds 1.63 electrons, and the two across it 1.82 each on average; Br2's p orbital along the axis of Vzz holds 1.62 electrons, and the two across it 1.81 each on average; Br4's p orbital along the axis of Vzz holds 1.34 electrons, and the two across it 1.97 each on average. These counts move charge from anions to cations, so they compare only between sites with like neighbours, and to about 0.03 electron. In our tests such counts followed large changes of a gradient, but not always those of about 10%.", "Where the asymmetry is near 1, Vzz's sign and axis say little.", "The remaining notes are on the crystal's structure and ground state.", "The crystal's relaxation moved far from the starting structure.", "The ground state's moments on plutonium are the spins alone, without the orbital moments that spin–orbit coupling brings. The real moments on plutonium, and their order, may be quite different, or they may vanish."]}, "run_times": {"this_property": ["r²SCAN+rVV10 single point with electric field gradients (24 atoms, 60 k-points, spin-polarised): 7.3 min on 16 vCPUs (Intel Xeon).", "r²SCAN+rVV10 single point (24 atoms, 60 k-points, spin-polarised): 8.1 min on 16 vCPUs (Intel Xeon).", "Together these used 4.1 vCPU-hours."]}}